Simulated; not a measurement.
{"defect": "a vacancy of O", "place": "3.6 Å from the electrode's outer plane at interface 2, in the amorphous Al₂O₃", "stack": "amorphous Al₂O₃ between Ru(0001) electrodes", "series": ["A vacancy of O, in a stack of amorphous Al₂O₃ between Ru(0001) electrodes, by its depth"], "model": "The clean cell has 215 atoms and an area of 95 Å², with sides of 9.8 and 9.8 Å. It repeats the electrode and the oxide with no vacuum, so it's a shorted capacitor with two interfaces, whose outer planes of metal are 18.9 Å apart. The electrode is 5 atomic planes of hcp Ru(0001). It has r²SCAN's lattice. The oxide has its exact formula, with no further oxygen for the electrode. So thin a glass lies partly in layers along the electrodes. The learned potential PET-MAD melted the oxide and cooled it over 19 ps to its bulk's density, with springs that kept the electrode whole and the layers from mixing. r²SCAN took the lowest of 3 such stacks, tried 14 local disturbances on it (none of the last round lowered it by over 0.06 eV), and relaxed its atoms and period. It is one model, and a real interface has many structures. A barrier comes from a straight line through the oxide's inner potentials, extended towards the metal, though in a glass they can bend. ", "method": "Plane-wave PAW DFT, with waves that fade out about a cutoff of 510 eV and end at 561, a shifted 2×2×1 k-mesh and 0.2 eV of Gaussian smearing, extrapolated to none. The meta-GGA r²SCAN and the screened hybrid HSE06 each relaxed all the atoms, and the meta-GGA LAK is a single point on r²SCAN's structures. Each functional's last run had a search for lower electronic states, and a free spin unless a note says otherwise. A hybrid gives the oxide the widest gap of these, and is the least suited to the metal. The learned potential PET-MAD relaxed 15 starts at this site. r²SCAN relaxed 4 of the resulting forms and the unrelaxed site, and then the lowest with its ions moved as for a higher and a lower charge. HSE06 began from r²SCAN's lowest, from any near rival of another charge, from the unrelaxed site, and with those moves if a level lay near the Fermi level. Before r²SCAN's lowest form was chosen, another learned potential relaxed 64 distortions of the best so far, which gave no new form to try. The lattice is the clean stack's. Every formation energy includes r²SCAN's step to a 4×4×1 mesh, which is +0.00 eV. The oxide's band edges are its bulk's in the same functional, lined up by the potential at its inner atoms. A glass's lie in the tails of its bands. The cell is neutral, so any charge on the defect comes from the electrodes, whose Fermi level sets it. Every value is for this cell's 10.5 × 10¹³ defects per cm², with no correction to a lone defect. Inside the oxide that density favours smaller charges, lowers a positive defect's levels and raises a negative one's. No value has vibrations or temperature.", "known_errors": "Against 10 measured barriers for electrons, in stacks with stoichiometric interfaces, HSE06 was 1.34 eV off on average (42% of their size), mostly too low. That failed our check, as it did no better between like cases than predicting no change. Against 8 measured barriers for electrons, in stacks with oxidised interfaces, HSE06 was 0.80 eV off on average (25% of their size), mostly too low. That failed our check, as it did no better between like cases than predicting no change. A defect's shift of the barrier had the measured sign in 9 of 9 cases in HSE06, as a median over sites, though 7 of those medians were under 0.1 eV. No formation energy or size of a shift was checked. Where this model's barriers differ from a real gate's, a defect inside the oxide can take another charge there, and its energy differs by about its charge times that. In r²SCAN, doubling the cell's area (at one k-point) lowered the formation energies of charged defects inside the oxide by 0.07 to 0.21 eV in HfO₂ (four cases, averaging 3.5% of their mean size) and by 0.4 to 0.5 eV in SiO₂ (three, 23%). It moved two in amorphous Al₂O₃ by −0.1 and +0.7 eV, the second of which had rebuilt the small cell's glass, and two at an interface by up to 0.06 eV. A harder search, from other random starts, agreed within 0.02 eV in 22 of 23 sampled cases, and lowered one O vacancy in a glass by 1.4 eV (23%). Both used only PET-MAD. Further starts from another learned potential lowered 5 of 50 cases by over 0.1 eV, by a median of 0.4 eV (19%) and up to 4.8, and the method says whether this case had those. No search annealed, so a lower form can still be missed, above all in a glass.", "notes": ["With a free spin HSE06 makes a false magnet of this electrode (0.30 μB on its average atom), so its values here have no spin.", "In HSE06, LAK and r²SCAN the program warned that some Bader basins are unstable, as they can be in a metal, so those atoms' charges are less sure."], "conventions": "A formation energy exchanges atoms with O₂ molecules. Edges and peaks count from the Fermi level, and the near atoms' places from the defect, with z rising through the oxide from interface 1 to 2. The barrier runs from the Fermi level to the oxide's conduction edge, and HSE06's is for its own relaxed stack. The bands' shift fades towards a far electrode because the two are shorted. The barrier's shift follows that of the bands back to the nearer interface, and a positive one raises the electrode's effective work function. A peak is one in the density of Kohn–Sham states on the oxide's atoms near the defect, between −5 and +2.8 eV, and isn't a charge transition level. An orbital of both spins that lay wholly on those atoms would count as two states. The energy of moving this site's O atom elsewhere is the vacancy's formation energy plus that of the O in its new place, in a separate cell with r²SCAN's structure, so the two don't interact. A negative scavenging energy means that the electrode's interior would take it. An O that is added at the interface often takes another's site and pushes that one along it or into the oxide, so its energy depends on this model's structure.", "the_site_in_the_clean_stack_in_r²SCAN": [{"atom": "O95", "bonds_angstrom": ["Al 1.74", "Al 1.75", "Al 1.77"], "bader_charge": -1.75}], "formation_energy_eV": {"HSE06": 6.35, "LAK": 6.55, "r²SCAN": 6.61}, "scavenging_energies_eV": {"between the electrode's inner atoms": {"HSE06": 7.44, "LAK": 7.57, "r²SCAN": 7.54}}, "moving_its_O_to_the_nearer_interface_eV": {"HSE06": 3.35, "LAK": 3.42, "r²SCAN": 3.45}, "shift_of_that_barrier_eV": {"HSE06": -0.01, "LAK": 0.05, "r²SCAN": 0.05}, "agreement_of_the_functionals": {"formation_energy": "the same sign in all, with a spread of 0.26 eV, or 4% of its mean size", "shift_of_the_barrier": "within 0.02 eV of zero in some, with a spread of 0.06 eV"}, "relaxed_structure": {"HSE06": {"bonds_angstrom": {"Al98": {"O123": 1.75, "O142": 1.78, "O96": 1.82, "Al119": 2.66}, "Al119": {"O145": 1.74, "O193": 1.76, "O105": 1.81, "Al98": 2.66, "Al184": 2.76}, "Al184": {"O91": 1.78, "O124": 1.78, "O212": 1.94, "O84": 2.0, "Al119": 2.76}}, "distances_across_the_vacancy_angstrom": {"Al98–Al119": {"now": 2.66, "clean": 2.89}, "Al119–Al184": {"now": 2.76, "clean": 2.96}, "Al98–Al184": {"now": 2.96, "clean": 3.17}}, "largest_move_of_a_host_atom_angstrom": {"within 5 Å": 0.16, "beyond": 0.09}, "near_atoms_angstrom": {"Al98": [0.19, -1.38, -0.73], "Al119": [-1.52, 0.37, 0.31], "Al184": [1.02, 1.37, -0.04], "O105": [-2.12, 0.43, -1.4], "O212": [2.52, 0.42, 0.74], "O142": [1.72, -2.04, -0.11], "O123": [-1.0, -2.53, -0.15], "O84": [-0.24, 2.47, -1.14], "O193": [-1.85, 1.98, 0.93], "O145": [-2.42, -0.57, 1.47], "O96": [0.13, -1.54, -2.54], "O124": [2.19, 1.62, -1.37], "O91": [1.09, 2.58, 1.26], "Al76": [2.49, -1.24, 1.37], "Al154": [-1.21, 1.74, -2.66], "Ru10": [-0.01, -0.15, 3.63], "Al134": [-1.82, 3.26, -0.4]}}, "r²SCAN": {"bonds_angstrom": {"Al98": {"O123": 1.76, "O142": 1.78, "O96": 1.82, "Al119": 2.64}, "Al119": {"O145": 1.74, "O193": 1.76, "O105": 1.81, "Al98": 2.64, "Al184": 2.75}, "Al184": {"O91": 1.78, "O124": 1.79, "O212": 1.93, "O84": 1.98, "Al119": 2.75}}, "distances_across_the_vacancy_angstrom": {"Al98–Al119": {"now": 2.64, "clean": 2.88}, "Al119–Al184": {"now": 2.75, "clean": 2.96}, "Al98–Al184": {"now": 2.95, "clean": 3.17}}, "largest_move_of_a_host_atom_angstrom": {"within 5 Å": 0.16, "beyond": 0.04}}}, "electrons": {"HSE06": {"those_edges_as_the_layer_of_defects_shifts_them_eV": {"valence": -3.5, "conduction": 1.94}, "peaks_that_it_adds_in_that_gap": [{"eV": -2.92, "state": "filled", "states_on_the_near_atoms": 1.6, "mostly_on": ["Al98", "Al119", "Al184"]}], "bader_electrons_gained_by_the_electrode": 0.06, "bader_charges": {"Al98": 2.27, "Al119": 2.31, "Al184": 2.43}, "their_changes_from_the_clean_stack": {"Al98": -0.29, "Al119": -0.25, "Al184": -0.15}, "shift_of_the_oxide's_bands_eV_by_distance_from_that_interface": {"5 Å": -0.03, "8 Å": 0.0, "10 Å": -0.01, "13 Å": -0.01, "15 Å": -0.01}}, "LAK": {"peaks_that_it_adds_in_that_gap": "none found", "bader_electrons_gained_by_the_electrode": 0.04, "bader_charges": {"Al98": 2.36, "Al119": 2.38, "Al184": 2.46}, "their_changes_from_the_clean_stack": {"Al98": -0.23, "Al119": -0.2, "Al184": -0.13}, "spin_on_the_near_atoms_muB": 0.01, "shift_of_the_oxide's_bands_eV_by_distance_from_that_interface": {"5 Å": 0.0, "8 Å": 0.04, "10 Å": 0.03, "13 Å": 0.02, "15 Å": 0.01}}, "r²SCAN": {"peaks_that_it_adds_in_that_gap": [{"eV": -2.5, "state": "filled", "states_on_the_near_atoms": 1.6, "mostly_on": ["Al98", "Al119", "Al184"]}], "bader_electrons_gained_by_the_electrode": 0.03, "bader_charges": {"Al98": 2.31, "Al119": 2.35, "Al184": 2.44}, "their_changes_from_the_clean_stack": {"Al98": -0.27, "Al119": -0.23, "Al184": -0.15}, "spin_on_the_near_atoms_muB": 0.0, "shift_of_the_oxide's_bands_eV_by_distance_from_that_interface": {"5 Å": 0.0, "8 Å": 0.04, "10 Å": 0.03, "13 Å": 0.02, "15 Å": 0.01}}}, "run_times": ["search of the defect's forms with the learned potential PET-MAD, 3 runs (214 to 216 atoms): 182 to 483 s each on 16 vCPUs (AMD EPYC).", "relaxation with r²SCAN, 22 runs (214 to 216 atoms): 51 to 1,370 s each on 16 vCPUs (AMD EPYC, AMD EPYC 9755, Intel Xeon).", "single point with r²SCAN, 8 runs (214 to 216 atoms): 232 to 1,704 s each on 16 vCPUs (AMD EPYC, AMD EPYC 9755, Intel Xeon).", "relaxations with a learned potential, and not DFT, 3 runs (214 to 216 atoms): 6 to 16 s each on one shared H100.", "single point with HSE06, 4 runs (215 to 216 atoms): 44 to 897 s each on one H200.", "single point with HSE06, 2 runs (214 to 215 atoms): 46 s each on one H100.", "relaxation with HSE06, 3 runs (214 to 215 atoms): 21 to 26 s each on one H100.", "single point with LAK, 4 runs (214 to 216 atoms): 1,353 to 3,098 s each on 16 vCPUs (AMD EPYC, Intel Xeon).", "survey of an interstitial's places with the learned potential PET-MAD, 2 runs (216 atoms): 105 to 125 s each on 16 vCPUs (AMD EPYC).", "single point with PBEsol, 3 runs (215 to 216 atoms): 260 to 665 s each on 16 vCPUs (AMD EPYC)."]}